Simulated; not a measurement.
{"formula": "CaMgAg6", "space_group": "Pmm2", "property": "orbital make-up of the electronic states", "method": {"name": "r²SCAN, with Löwdin's projections of the states", "program": "our DFT code", "known_error": "In our tests on 61 crystals, our DFT code and VASP agreed within 0.05 eV on a centre and 1 point on a share nine times in ten, but another choice of orbitals often changes a share by 10 to 60% of itself, and typically moves a centre by 0.1 eV, or by 0.3 for an early metal's d and 0.7 for a metal's p."}, "notes": ["Our DFT code projects the states on free atoms' orbitals, made orthogonal by Löwdin's method, and our own script averages over energy, so counts and shares are approximate.", "A shell's centre is the mean energy of the middle 80% of its filled states, over all its element's atoms, and its marks are the means around their 10% and 90% points. Its count includes its share of the bonds, so a formally empty shell has one too.", "Energies are from the Fermi level, and states are counted down to −12 eV. A shell may have gaps between its marks, so its centre is a mean and needn't be a level. Weight in a distant band can pull a mark far out, and the centre too.", "Densities of states are of both spins, and are converged to about 5%, except beside narrow peaks and in dips. Those at the Fermi level are averaged over about 0.1 eV, so beside a steep edge they take in its tail.", "The empty d shell of Ca is projected on for the shares, and not for the counts.", "The d shell of Ca is wide enough to take in part of the neighbours' states, so its weight at the Fermi level can be too high."], "caution": "Some of these results are doubtful; see the notes after them.", "structure": {"cell": {"a": 4.84, "b": 6.031, "c": 5.183}, "sites": [["Ca", "1a", 0, 0, 0], ["Mg", "1d", 0.5, 0.5, 0.3154], ["Ag", "1b", 0, 0.5, 0.9939], ["Ag", "1c", 0.5, 0, 0.3705], ["Ag", "2g", 0, 0.265, 0.4957], ["Ag", "2h", 0.5, 0.2658, 0.8231]], "relaxed_in": "r²SCAN", "starting_structure": "a calculated one from the Alexandria database"}, "values": {"filled_shells": {"Ag 4d": {"electrons_per_atom": 9.9, "centre_eV": -5.01, "lower_mark_eV": -6.0, "upper_mark_eV": -3.9}}, "states_at_the_fermi_level_per_eV_per_atom": 0.31, "mean_states_per_eV_per_atom_in_ranges_from_the_fermi_level": {"−1.5 to 0 eV": 0.29, "−0.3 to 0 eV": 0.31, "0 to 0.3 eV": 0.31, "0 to 1.5 eV": 0.32}, "shares_at_the_fermi_level_percent": {"Ca 3d": 18, "Ag 4d": 7, "the rest": 74}, "states_at_the_fermi_level_per_eV_per_atom_of_its_element": {"Ca 3d": 0.45, "Ag 4d": 0.03}}, "ground_state": {"method": "r²SCAN", "program": "our DFT code", "energy_above_hull_meV_per_atom": 39, "magnetic_order": "none"}, "notes_on_the_results": {"notes": ["Within 1.5 eV of the Fermi level the density of states, per eV and atom and averaged over about 0.1 eV, is highest (0.40) at +0.80 eV. Within 1.5 eV of the Fermi level it is lowest (0.24) at the lower end of that range.", "The rest of the states lies in shells that aren't named, such as most elements' outer s, or in no orbital, as between the atoms. At the Fermi level it is so large that the named shells are a poor description. Most metals' empty p shells aren't projected on, so their neighbours' counts and shares take in part of that weight."]}, "run_times": {"this_property": ["Our DFT code, r²SCAN single point with density of states, 2 runs (8 atoms, 336 k-points, 2,002-point k-mesh for the density of states): 41 to 45 s each on 16 vCPUs (AMD EPYC).", "Of these, the runs added for the analysis of the shells (methods run: r²SCAN) used 11 vCPU-minutes.", "Of these, the runs added for the analysis of the Fermi level (methods run: r²SCAN) used 12 vCPU-minutes.", "A calculation may also rest on runs that weren't added for it."]}}